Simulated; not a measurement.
{"material": "amorphous SiO₂/largely crystalline HfO₂ with an oxide layer of Pr", "family": "dipole layers between amorphous silica and largely crystalline hafnia", "design": {"dopant": "Pr", "codopant": null, "share": 50}, "added_cations_1e14_per_cm2": {"Pr": 7.26}, "method": "Learned potentials made this structure. NEP89 quenched the two films, and PET-MAD relaxed them, and then, with every mass set to 25 u, melted the middle of the stack at 5000 K, held it at 3200 K for 4.5 ps, cooled it to 1400 K in 9 ps and then to 100 K, and relaxed it. r²SCAN in our DFT code at 500 eV (PAW, Γ point, dipole correction) then relaxed it for up to 12 steps, towards 0.12 eV/Å. Atoms tagged 0 stayed where the potentials put them, and those tagged 2 moved as one body. The undoped stacks' and crystalline oxides' values were calculated beforehand in our DFT code, with the same PAW files. A threshold shift is the vacuum step of a blank, which is the same stack with a layer of HfO₂, less this stack's. The learned potential is poor for open 4f shells, so it melted La in place of Pr, and only the DFT relaxation tells the two apart. There Pr is trivalent, with its 4f electrons held in the core, so their levels are left out of the gap.", "check_against_measurements": "This method missed its check: for six elements, differences between mean shifts were 0.32 V off, where 0.25 was allowed and predicting no change gives 0.44. That supports a large change's direction, and not its size. The other quantities are unchecked. No measured shift was compared for Pr.", "limits": "There is no silicon channel, gate metal or fixed charge, and the layer was put at the interface by hand. The potentials have no explicit long-range electrostatics. PET-MAD's energies favour large dipoles more than r²SCAN's do, so it probably exaggerates differences between layers. The slab's free faces can set its gap. The melt's height is fixed by an assumed volume for each oxide, which the added thickness mostly repeats.", "note": "This is one small glass. Its step scatters from glass to glass by 0.6 to 1.2 V, depending on the layer, so only the mean of many is a prediction. A state's shares are as our DFT code divides it among the atoms, and another division would give other shares.", "caution": "Some of these results are doubtful; see the notes after them.", "zero_of_the_shifts": "The blank only adds HfO₂ to HfO₂, which should shift nothing, yet its vacuum step lies 0.26 ± 0.05 V from that of the stack with no layer, for an unknown cause. So the zero of these shifts is unsure by about that much, and those from the blank were mostly more negative than the measured ones.", "threshold_shift_of_all_cells_V": {"mean": -0.682, "standard_error": 0.071, "cells": 128, "mean_from_the_stack_with_no_layer": -0.417}, "r2SCAN": {"vacuum_step_hafnia_less_silica_eV": -2.015, "slab_gap_eV": 3.968, "highest_filled_state_shares": {"O": 0.96, "Si": 0.02, "Hf": 0.02, "Pr": 0.0}, "lowest_empty_state_shares": {"O": 0.39, "Si": 0.0, "Hf": 0.58, "Pr": 0.03}, "threshold_shift_V": 0.016, "largest_force_left_eV_per_angstrom": 0.097, "dopants": {"Pr": {"effective_coordination_number": 5.71, "oxygen_bond_angstrom": 2.442, "share_of_its_oxygens_on_Si": 0.39, "share_of_its_oxygens_on_Hf": 0.74}}, "Si_O_Si_bridges": 41, "oxygens_on_one_Si": 14, "O_O_bonds": 0}, "HSE06_on_that_structure": {"vacuum_step_hafnia_less_silica_eV": -2.177, "slab_gap_eV": 5.027}, "structure_from_the_learned_potentials": {"cell_angstrom": [10.5, 10.5, 30.0], "elements": "O O O O Si O O Si O O O Si O O Si O O Si O O O O O O O O O O Si O Si O Si O O Si O Si O O O O Si O Si O O Si O O Si Si Si O O Si O O O O O Si Si O Si Si O Si Si Si O O O O O O O O O O O Hf Hf O Hf Hf O O O O O O O O O O O O O Hf O Hf O Hf O O O Hf O O O O Hf O O O O O Hf O Hf O Hf Hf Hf Hf Hf Hf Hf Hf O O O Hf Hf O O Hf O O O Hf O Hf Pr O Pr O O O Pr Pr O O O Pr Pr O O Pr O O O Pr", "tags": "10111101010011110011001101001001100010001001010101010111000000010100100111211111222121211122212122222212121112221111221211211111212212222222111211111111111111111111", "positions_angstrom": [[1.174, 2.119, 9.873], [8.316, 8.392, 5.633], [4.647, 3.134, 15.147], [6.232, 3.891, 10.863], [0.193, 2.837, 10.951], [2.62, 4.492, 13.926], [6.318, 6.711, 5.455], [4.125, 4.523, 14.489], [1.421, 1.264, 5.708], [6.168, 0.724, 10.59], [6.534, 1.057, 6.133], [5.37, 5.598, 6.146], [3.877, 10.032, 10.338], [4.136, 4.893, 9.671], [8.892, 7.556, 11.037], [9.943, 1.764, 11.895], [9.181, 1.003, 5.775], [1.27, 0.757, 9.005], [8.189, 8.817, 15.437], [4.418, 2.207, 9.432], [0.269, 9.429, 5.909], [5.67, 9.144, 5.941], [0.326, 3.026, 14.286], [3.539, 7.472, 9.367], [2.613, 5.385, 7.749], [8.842, 0.538, 14.204], [7.86, 4.992, 8.311], [8.038, 2.604, 7.491], [4.681, 3.533, 10.301], [3.978, 0.631, 5.909], [2.709, 4.539, 6.365], [9.107, 6.274, 10.104], [3.772, 8.416, 10.711], [3.137, 3.019, 6.662], [5.168, 0.045, 8.207], [8.206, 8.943, 8.533], [1.051, 10.019, 10.018], [0.126, 0.5, 6.292], [1.202, 4.577, 5.773], [2.591, 0.856, 8.079], [1.173, 3.753, 11.877], [9.595, 8.329, 7.955], [6.825, 8.054, 6.216], [4.958, 7.92, 11.645], [2.78, 1.459, 6.578], [4.224, 3.106, 11.857], [8.992, 4.563, 5.971], [1.638, 3.315, 13.383], [10.44, 6.802, 5.981], [2.326, 1.816, 13.508], [10.389, 5.257, 6.454], [1.04, 9.196, 11.449], [3.793, 6.082, 8.59], [10.326, 8.149, 11.413], [9.566, 3.7, 10.133], [5.753, 3.55, 12.392], [3.939, 5.173, 5.478], [8.042, 10.459, 7.968], [7.034, 8.044, 7.845], [0.086, 0.824, 7.904], [4.993, 6.322, 7.547], [9.786, 8.22, 6.339], [7.77, 4.099, 6.961], [8.201, 8.836, 10.148], [9.235, 4.966, 9.18], [4.882, 0.629, 9.664], [6.305, 4.276, 6.303], [5.329, 0.082, 6.584], [7.576, 10.207, 14.804], [7.97, 1.132, 6.856], [10.423, 5.112, 8.088], [2.395, 8.342, 11.56], [4.847, 9.344, 18.531], [5.388, 8.333, 15.746], [5.734, 7.1, 24.491], [9.83, 6.7, 20.744], [6.875, 4.961, 19.74], [9.599, 3.616, 20.906], [8.674, 6.882, 17.744], [6.635, 9.869, 13.489], [8.497, 1.848, 22.729], [1.777, 8.845, 24.118], [4.363, 0.096, 23.018], [5.734, 6.577, 18.144], [9.61, 3.598, 23.018], [0.859, 5.191, 20.45], [5.775, 5.343, 22.535], [2.09, 6.639, 20.07], [8.003, 7.289, 12.311], [2.02, 9.183, 17.769], [8.176, 7.094, 24.544], [2.924, 0.096, 24.542], [3.248, 5.347, 22.73], [4.227, 5.624, 15.641], [0.483, 7.098, 24.49], [10.038, 8.962, 18.754], [5.734, 3.596, 24.493], [0.526, 8.844, 22.533], [2.924, 3.596, 24.545], [1.776, 5.346, 24.118], [8.175, 0.095, 24.542], [7.029, 8.845, 24.119], [3.927, 0.377, 16.187], [1.777, 1.844, 24.118], [4.68, 7.228, 20.804], [0.525, 5.347, 22.531], [4.106, 0.099, 20.933], [2.258, 0.76, 17.252], [7.419, 8.221, 20.048], [3.247, 1.847, 22.729], [8.499, 8.845, 22.728], [8.496, 5.347, 22.728], [3.329, 1.9, 20.243], [7.317, 9.77, 17.743], [3.948, 1.511, 18.461], [9.037, 1.562, 19.1], [8.175, 3.598, 24.545], [5.775, 1.838, 22.536], [6.983, 7.705, 16.768], [0.524, 1.837, 22.534], [8.228, 6.517, 19.585], [9.895, 0.064, 20.955], [7.027, 1.844, 24.12], [8.496, 10.105, 19.321], [5.559, 9.126, 20.348], [4.884, 5.488, 19.866], [5.624, 0.531, 17.475], [0.334, 1.001, 14.054], [4.362, 3.597, 23.022], [0.09, 1.908, 20.341], [2.924, 7.096, 24.543], [5.775, 8.844, 22.535], [0.868, 0.149, 15.806], [9.613, 0.097, 23.016], [7.027, 5.346, 24.12], [3.247, 8.846, 22.728], [0.484, 3.598, 24.487], [4.362, 7.098, 23.019], [5.734, 0.097, 24.491], [0.483, 0.096, 24.49], [1.631, 0.873, 19.445], [1.89, 4.64, 17.343], [0.397, 4.787, 18.567], [9.613, 7.097, 23.016], [6.045, 4.376, 16.785], [1.579, 6.48, 16.539], [6.128, 7.365, 13.484], [5.347, 4.85, 13.351], [7.042, 6.07, 15.656], [1.779, 3.275, 20.486], [1.355, 8.868, 20.174], [7.104, 2.602, 20.326], [6.497, 2.338, 13.097], [3.639, 4.937, 18.351], [1.827, 2.711, 16.951], [4.599, 1.008, 14.015], [0.061, 8.305, 16.642], [0.84, 10.061, 12.782], [6.557, 0.678, 15.645], [3.679, 7.619, 17.1], [4.57, 3.546, 20.746], [6.392, 2.322, 18.087], [6.806, 0.252, 20.317], [7.921, 0.617, 11.824]]}, "structure_after_r2SCAN": {"cell_angstrom": [10.5, 10.5, 30.0], "elements": "O O O O Si O O Si O O O Si O O Si O O Si O O O O O O O O O O Si O Si O Si O O Si O Si O O O O Si O Si O O Si O O Si Si Si O O Si O O O O O Si Si O Si Si O Si Si Si O O O O O O O O O O O Hf Hf O Hf Hf O O O O O O O O O O O O O Hf O Hf O Hf O O O Hf O O O O Hf O O O O O Hf O Hf O Hf Hf Hf Hf Hf Hf Hf Hf O O O Hf Hf O O Hf O O O Hf O Hf Pr O Pr O O O Pr Pr O O O Pr Pr O O Pr O O O Pr", "tags": "10111101010011110011001101001001100010001001010101010111000000010100100111211111222121211122212122222212121112221111221211211111212212222222111211111111111111111111", "positions_angstrom": [[1.208, 2.159, 9.806], [8.316, 8.392, 5.633], [4.825, 3.409, 15.017], [6.313, 3.982, 10.683], [0.285, 2.914, 10.891], [2.794, 4.643, 13.718], [6.318, 6.711, 5.455], [4.289, 4.759, 14.29], [1.421, 1.264, 5.708], [6.201, 0.789, 10.564], [6.534, 1.057, 6.133], [5.37, 5.598, 6.146], [3.907, 10.061, 10.338], [4.111, 4.903, 9.684], [8.961, 7.577, 11.033], [10.09, 1.842, 11.878], [9.181, 1.003, 5.775], [1.27, 0.757, 9.005], [8.308, 9.096, 15.371], [4.423, 2.225, 9.42], [0.269, 9.429, 5.909], [5.67, 9.144, 5.941], [0.485, 3.218, 14.172], [3.538, 7.482, 9.361], [2.613, 5.385, 7.749], [8.914, 0.775, 14.088], [7.86, 4.992, 8.311], [8.038, 2.604, 7.491], [4.737, 3.556, 10.255], [3.978, 0.631, 5.909], [2.709, 4.539, 6.365], [9.096, 6.273, 10.111], [3.818, 8.439, 10.69], [3.137, 3.019, 6.662], [5.168, 0.045, 8.207], [8.206, 8.943, 8.533], [1.075, 10.05, 10.044], [0.126, 0.5, 6.292], [1.202, 4.577, 5.773], [2.591, 0.856, 8.079], [1.294, 3.864, 11.739], [9.595, 8.329, 7.955], [6.825, 8.054, 6.216], [5.03, 7.952, 11.585], [2.78, 1.459, 6.578], [4.418, 3.153, 11.859], [8.992, 4.563, 5.971], [1.787, 3.459, 13.246], [10.44, 6.802, 5.981], [2.435, 1.939, 13.374], [10.389, 5.257, 6.454], [1.094, 9.209, 11.461], [3.793, 6.082, 8.59], [10.429, 8.119, 11.349], [9.575, 3.703, 10.128], [5.964, 3.713, 12.254], [3.939, 5.173, 5.478], [8.042, 10.459, 7.968], [7.034, 8.044, 7.845], [0.086, 0.824, 7.904], [4.993, 6.322, 7.547], [9.786, 8.22, 6.339], [7.77, 4.099, 6.961], [8.261, 8.87, 10.154], [9.235, 4.966, 9.18], [4.909, 0.653, 9.657], [6.305, 4.276, 6.303], [5.329, 0.082, 6.584], [7.658, 10.448, 14.701], [7.97, 1.132, 6.856], [10.423, 5.112, 8.088], [2.467, 8.387, 11.592], [4.913, 9.627, 18.362], [5.491, 8.615, 15.597], [5.765, 7.432, 24.329], [9.885, 7.045, 20.596], [6.893, 5.271, 19.589], [9.597, 3.937, 20.748], [8.741, 7.201, 17.676], [6.735, 10.051, 13.387], [8.528, 2.18, 22.566], [1.808, 9.177, 23.955], [4.394, 0.428, 22.856], [5.768, 6.9, 18.015], [9.642, 3.93, 22.856], [0.91, 5.535, 20.29], [5.806, 5.675, 22.373], [2.149, 6.959, 19.899], [8.129, 7.374, 12.351], [2.118, 9.462, 17.643], [8.207, 7.426, 24.381], [2.955, 0.428, 24.38], [3.279, 5.678, 22.568], [4.362, 5.945, 15.361], [0.514, 7.43, 24.327], [10.089, 9.325, 18.577], [5.765, 3.928, 24.331], [0.557, 9.176, 22.37], [2.956, 3.928, 24.383], [1.807, 5.678, 23.955], [8.206, 0.427, 24.379], [7.06, 9.177, 23.956], [3.994, 0.68, 16.031], [1.808, 2.176, 23.955], [4.721, 7.55, 20.656], [0.556, 5.678, 22.369], [4.119, 0.403, 20.774], [2.332, 1.039, 17.102], [7.468, 8.554, 19.913], [3.278, 2.179, 22.567], [8.53, 9.177, 22.566], [8.527, 5.679, 22.565], [3.371, 2.218, 20.084], [7.376, 10.087, 17.604], [4.023, 1.801, 18.332], [9.073, 1.89, 18.955], [8.206, 3.929, 24.383], [5.806, 2.17, 22.373], [7.06, 7.996, 16.667], [0.555, 2.169, 22.371], [8.258, 6.83, 19.481], [9.929, 0.396, 20.799], [7.058, 2.176, 23.957], [8.535, 10.424, 19.173], [5.593, 9.449, 20.186], [4.906, 5.814, 19.715], [5.691, 0.842, 17.331], [0.406, 1.19, 13.916], [4.393, 3.929, 22.859], [0.128, 2.24, 20.178], [2.956, 7.428, 24.381], [5.806, 9.176, 22.373], [0.901, 0.408, 15.722], [9.644, 0.429, 22.854], [7.058, 5.678, 23.957], [3.278, 9.178, 22.566], [0.515, 3.93, 24.325], [4.394, 7.43, 22.856], [5.766, 0.429, 24.329], [0.514, 0.428, 24.327], [1.675, 1.191, 19.302], [1.92, 4.946, 17.182], [0.445, 5.089, 18.421], [9.644, 7.429, 22.854], [6.054, 4.705, 16.702], [1.653, 6.779, 16.379], [6.217, 7.53, 13.463], [5.525, 5.046, 13.154], [7.158, 6.372, 15.567], [1.807, 3.61, 20.334], [1.375, 9.213, 19.986], [7.173, 2.93, 20.139], [6.754, 2.532, 12.954], [3.702, 5.281, 18.135], [1.933, 3.005, 16.832], [4.769, 1.285, 13.866], [0.152, 8.617, 16.475], [0.845, 10.079, 12.788], [6.633, 0.935, 15.504], [3.762, 7.893, 16.933], [4.597, 3.876, 20.581], [6.458, 2.654, 17.912], [6.81, 0.586, 20.125], [8.029, 0.708, 11.737]]}, "notes_on_the_results": {"known_limit": "Where our DFT code holds a lanthanide's 4f shell in the core, it uses pslibrary's PAW files with an added f projector. That projector was set by agreement with VASP, so a repeat in VASP isn't wholly independent. "}, "run_times": ["melt and quench of 2 cells with the learned potential PET-MAD, 64 runs (164 atoms): 1,977 to 4,476 s each on 4 vCPUs (AMD EPYC, Intel Xeon).", "r²SCAN relaxation in our DFT code, 128 runs (164 atoms): 141 to 1,120 s each on 16 vCPUs (AMD EPYC, Intel Xeon).", "HSE06 single point in our DFT code, 4 runs (164 atoms): 504 to 854 s each on 16 vCPUs (AMD EPYC, Intel Xeon)."]}